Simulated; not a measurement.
{"formula": "RuP2", "space_group": "Pnnm", "property": "point defect", "of": {"defect": "Si on P's site"}, "method": {"name": "HSE06 supercell at one k-point, with the atoms held where r²SCAN left them after a search in PBEsol, and corrected for its size", "program": "VASP 6.6.1, with our DFT code for the band gap and the permittivities, our DFT code for the step to the valence-band top, and pydefect 0.10.1 for the correction", "known_error": "Only two deep acceptors' levels were checked, which were 0.06 and 0.13 eV deeper than measured. Any check of this hybrid's levels against measurement, here or in the notes, used r²SCAN's step from the supercell's highest filled level to the valence-band top. None was repeated with the hybrid's own step, which is used here. That step is calculated in our DFT code, and is taken to be the same in VASP."}, "notes": ["Charges from +1 to −1 were calculated, in a supercell of 48 atoms whose images lie 9.7 Å apart. There, at one mean-value k-point, away from Γ, VASP relaxed six defect structures with PBEsol, and then, with r²SCAN, the best at each charge that the defect held. A relaxation stops, often at its first step in the second functional, once it is predicted to gain under 4 meV more in the first or 8 meV in the second, and that gain is counted. One that runs out of steps may have up to 50 meV left. The size correction (after Kumagai and Oba) uses a static permittivity of 26 to 33 by axis.", "This method has missed carriers that trap themselves on low-spin Co in its oxides, so it may miss one on Ru here, and a level near a band edge may in truth be deeper.", "Only the nearest neighbours are listed, so longer bonds may be left out."], "caution": "Some of these results are doubtful; see the notes after them.", "values": {"host_band_gap_eV": 1.06, "stable_charges": [0, -1], "transition_levels": [{"charges": "0/-1", "above_valence_band_eV": null, "below_conduction_band_eV": null}]}, "structure": {"cell": {"a": 5.116, "b": 5.902, "c": 2.896}, "sites": [["Ru", "2a", 0, 0, 0], ["P", "4g", 0.1628, 0.3736, 0]], "relaxed_in": "r²SCAN", "starting_structure": "a measured one from the Crystallography Open Database"}, "ground_state": {"method": "r²SCAN", "program": "our DFT code", "energy_above_hull_meV_per_atom": 0, "magnetic_order": "none"}, "notes_on_the_results": {"notes": ["VASP then ran HSE06 on three of the defect's structures and on the perfect cell, with the atoms held. Those are the states that were stable in r²SCAN or might become so, and the hybrid hasn't tested any other charge. The valence-band top is the perfect cell's highest level, moved by HSE06's own step from its k-point to the true top, and the gap of 1.1 eV is HSE06's by our DFT code. The step from the perfect cell's highest filled level to the valence-band top is 0.56 eV, by two HSE06 runs in our DFT code on r²SCAN's structures: the perfect supercell at its one k-point, and the crystal's own cell on a k-mesh. Having only one k-point shifts that level, usually downwards through the exact exchange, and counting the step from it cancels that error.", "A carrier that is widely spread in r²SCAN isn't shown to be localised in the hybrid. In so small a cell its exchange with itself and the size correction then make its level too deep, so that isn't settled. In our tests such acceptors came out 0.15 to 0.35 eV deeper than measured.", "As the Fermi level rises through the gap, the defect's charge goes from 0 to −1. (0/−1) isn't settled, and came out 0.21 eV above the valence-band top and 0.84 eV below the conduction-band bottom. No positive state was found to be stable in the gap (though the crossing (+1/0) lies only 0.13 eV inside the valence band).", "Counting from the valence-band top, the study from r²SCAN's energies, in the same gap, has (0/−1) at 0.05 eV. Not all of that study's levels are settled.", "At a charge of −1, it has 1 P at 2.25 Å and 3 Ru at 2.37 to 2.44 Å, where P had 1 P at 2.24 Å and 3 Ru at 2.37 Å. At a charge of 0, with one unpaired electron and 56% of the atoms' spin on one Si, one Ru and three P, it has 1 P at 2.26 Å and 3 Ru at 2.42 Å, where P had 1 P at 2.24 Å and 3 Ru at 2.37 Å.", "The remaining notes are on the crystal's structure and ground state.", "At its size, the gap in r²SCAN is typically 20 to 40% too narrow, by our tests, and can be under half the real one."]}, "run_times": {"this_property": ["Our DFT code, r²SCAN single point (6 atoms, 108 k-points): 4 s on 4 vCPUs (AMD EPYC).", "Our DFT code, HSE06 single point with band energies (6 atoms, 250 k-points, bands at 5 k-points): 52 s on 16 vCPUs (AMD EPYC).", "Our DFT code, r²SCAN single point with band energies (6 atoms, 250 k-points, bands at 4 k-points): 5 s on 4 vCPUs (AMD EPYC).", "Our DFT code, r²SCAN DFPT Γ-point phonons, permittivity and Born charges with their ground state (6 atoms, 270 k-points, further k-points of its own for the field's response): 18 s on 16 vCPUs (AMD EPYC).", "pydefect, finite-size charge corrections, 8 runs: 2 to 3 s each on 4 vCPUs, summing to 19 s.", "Our DFT code, HSE06 single point of the perfect supercell for the step to the valence-band top (48 atoms, 1 k-point): 18 s on 16 vCPUs (Intel Xeon).", "Our DFT code, HSE06 single point with band edges for the step to the valence-band top (6 atoms, 225 k-points): 19 s on 16 vCPUs (Intel Xeon).", "Its runs, timed or not, include those on the perfect crystal, and the semilocal search for the defect's structures."]}}